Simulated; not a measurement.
{"formula": "C16H8BrClF3NO", "space_group": "P-1", "property": "band gap", "method": {"name": "HSE06, without phonons or spin–orbit coupling, but for the values that name the coupling", "program": "dft", "known_error": ""}, "notes": ["HSE06's band edges were sought on its k-mesh, at points where the ground state's bands lie at or near their edges, and where its own levels pointed to a narrower gap. So a place that symmetry doesn't fix is usually taken from those bands, and is only rough.", "Coordinates of k are in the reciprocal axes of the conventional cell."], "values": {"band_gap_eV": 3.07, "gap_type": "indirect", "valence_top_at": "zone-boundary point k = (0.5, 0, 0.5)", "conduction_bottom_at": "near k = (0.25, 0.37, 0.54)", "least_direct_gap_eV": 3.14, "least_direct_gap_at": "zone-boundary point k = (0.5, 0, 0.5)", "band_gap_with_spin_orbit_eV": 3.07}, "structure": {"cell": {"a": 7.334, "b": 8.713, "c": 11.655, "alpha": 80.77, "beta": 82.05, "gamma": 72.93}, "sites": [["C", "2i", 0.0326, 0.119, 0.2229], ["C", "2i", 0.0685, 0.7252, 0.8336], ["C", "2i", 0.0787, 0.9838, 0.1627], ["C", "2i", 0.0819, 0.1005, 0.337], ["C", "2i", 0.1633, 0.8313, 0.2172], ["C", "2i", 0.1685, 0.9477, 0.3913], ["C", "2i", 0.2021, 0.465, 0.8502], ["C", "2i", 0.205, 0.8133, 0.3324], ["C", "2i", 0.208, 0.5279, 0.9499], ["C", "2i", 0.2615, 0.3079, 0.8102], ["C", "2i", 0.2666, 0.2956, 0.6912], ["C", "2i", 0.2777, 0.647, 0.3952], ["C", "2i", 0.314, 0.1656, 0.8882], ["C", "2i", 0.3269, 0.146, 0.6508], ["C", "2i", 0.3739, 0.0156, 0.8484], ["C", "2i", 0.3815, 0.0072, 0.7298], ["H", "2i", 0.0442, 0.9992, 0.0737], ["H", "2i", 0.0508, 0.2053, 0.383], ["H", "2i", 0.1943, 0.7272, 0.1705], ["H", "2i", 0.2062, 0.9322, 0.4798], ["H", "2i", 0.2255, 0.4039, 0.6299], ["H", "2i", 0.3045, 0.1715, 0.9809], ["H", "2i", 0.3341, 0.1375, 0.5585], ["H", "2i", 0.4105, 0.9058, 0.9091], ["O", "2i", 0.1134, 0.5951, 0.7747], ["N", "2i", 0.1243, 0.6906, 0.9388], ["Br", "2i", 0.3148, 0.4209, 0.0872], ["Cl", "2i", 0.4583, 0.8195, 0.6793], ["F", "2i", 0.1332, 0.577, 0.4321], ["F", "2i", 0.3603, 0.6469, 0.4912], ["F", "2i", 0.4056, 0.5459, 0.3274]], "relaxed_in": "r²SCAN+rVV10", "starting_structure": "a measured one from the Crystallography Open Database"}, "ground_state": {"method": "r²SCAN+rVV10", "program": "dft", "energy_above_hull_meV_per_atom": 292, "band_gap_eV": 2.43, "magnetic_order": "none"}, "notes_on_the_results": {"notes": ["Spin–orbit coupling doesn't change the gap in r²SCAN on this structure, and so is taken not to change HSE06's."]}, "run_times": {"this_property": ["HSE06 single point with band energies (62 atoms, 18 k-points, bands at 7 k-points): 49 s on 32 vCPUs (Intel Xeon).", "r²SCAN single point, 2 runs (62 atoms): 8 s (18 k-points) and 33 s (60 k-points) on 16 vCPUs.", "r²SCAN single point with band energies, 3 runs (62 atoms, 18 k-points): from 24 s (bands at 30 k-points) to 50 s (bands at 96 k-points) on 16 vCPUs (Intel Xeon), summing to 1.9 min.", "r²SCAN+SOC single point with band energies (62 atoms, 18 k-points, with a search for the band edges over many further k-points): 42 s on 16 vCPUs (Intel Xeon).", "Together these used 78 vCPU-minutes.", "Of these, the runs added for a study of the band edges with spin–orbit coupling (methods run: r²SCAN, r²SCAN+SOC) used 52 vCPU-minutes.", "A calculation may also rest on runs that weren't added for it."]}}